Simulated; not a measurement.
{"formula": "Ca2PtSb2", "space_group": "C2/m", "property": "magnetic ground state among collinear orders", "method": {"name": "r²SCAN+rVV10", "program": "dft", "known_error": "On metals with no moment on V to Ni or in an f shell in our tests, it told rightly whether a magnet has a net moment or is an antiferromagnet in 4 of 7, gave moments to 7 of 18 that have no magnetic order, and made weak magnets' moments several times too large. Its competing phases and elements may have used any of our builds. Put on one zero, their energies agreed within 0.13 meV per atom in nine of ten, but about one magnetic run in fifty ended in another state."}, "notes": ["The moments are spins alone, and a site's is that within a sphere whose radius is about 0.4 of its atom's shortest bond.", "A label such as Ca1 counts that element's sites, in the structure's order."], "caution": "Some of these results are doubtful; see the notes after them.", "structure": {"cell": {"a": 11.026, "b": 4.564, "c": 11.455, "beta": 118.69}, "sites": [["Ca", "4i", -0.001, 0, 0.1685], ["Ca", "4i", 0.179, 0, 0.6208], ["Pt", "4i", 0.2785, 0, 0.1589], ["Sb", "4i", 0.3463, 0, 0.9485], ["Sb", "4i", 0.4691, 0, 0.6246]], "relaxed_in": "r²SCAN+rVV10", "starting_structure": "a calculated one from the Alexandria database"}, "values": {"magnetic_order": "antiferromagnetic", "kind_of_order_is_decided_in_this_method": true, "net_moment_μB_per_formula_unit": 0.0, "site_moments_μB": {"Ca1": [0.02, -0.02], "Ca2": [0.03, -0.03], "Pt": [0.02, -0.02], "Sb2": [0.08, -0.08]}, "list_of_orders": [{"order": "the ground state's order (spins opposed in none of the Sb2–Sb2 pairs at 4.57 Å, none at 4.88 Å and all at 8.15 Å)", "energy_meV_per_magnetic_atom": -0.5}, {"order": "spins opposed in none of the Sb2–Sb2 pairs at 4.57 Å, all at 4.88 Å and none at 8.15 Å", "energy_meV_per_magnetic_atom": 0.0}, {"order": "parallel spins", "energy_meV_per_magnetic_atom": 0}, {"order": "spins opposed in none of the Sb2–Sb2 pairs at 4.57 Å, all at 4.88 Å and all at 8.15 Å", "energy_meV_per_magnetic_atom": 1.3}]}, "ground_state": {"method": "r²SCAN+rVV10", "program": "dft", "energy_above_hull_meV_per_atom": 69}, "notes_on_the_results": {"notes": ["By their coarse meshes of k-points, the list's energies can be several meV off.", "Spins are parallel out to 8.07 Å, and opposed in all of the Sb2–Sb2 pairs at 8.15 Å and in 1/3 at 8.29 Å. Each spin is spread over several atoms or lies between them. The spin density's absolute value adds up to 0.39 μB per formula unit, and the moments within atomic spheres, without their signs, to 0.15. The state that counts as parallel spins has a net moment of 0.31 μB per formula unit. DFT often gives a metal weak moments that the real one lacks, so this one's may not be real.", "This is the lowest state found from 12 collinear starts. The list's distances and energies, per magnetic atom, are from rougher runs with fewer k-points, on the structure relaxed from parallel spins. With the two compared states relaxed and with the full k-points, this state lies 5.4 meV per magnetic atom below parallel spins. Most of the moment lies outside the spheres of the atoms that count as magnetic, so these energies aren't couplings between those atoms' spins. The list leaves out the starts that lost their opposed spins, or that were compared only on other k-points, and some higher states. On the structure relaxed from parallel spins, this order lies 3.1 meV per magnetic atom below them with the full k-points, and 3.4 below them with a finer mesh. The atoms that count as magnetic here are half of the Sb.", "Its bands and formation energy have no values with spin–orbit coupling, since the run with it ended with other moments than the run without, which may or may not be the coupling's doing."]}}